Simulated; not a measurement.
{"formula": "Ag2CdGeTe4", "space_group": "I-42m", "property": "infrared spectrum", "method": {"name": "r²SCAN+rVV10, from the harmonic vibrations at Γ and the Born charges, with the response to a field in r²SCAN", "program": "dft", "known_error": "In our tests of r²SCAN on 200 measured infrared and Raman lines of 41 crystals, half of the frequencies were within 1.6% and nine in ten within 7%, soft ones worst, but no intensity was compared with a measurement."}, "notes": ["By symmetry, the optical modes are 2A1 + 2B1, seen in Raman spectra alone; 4B2 + 6E, seen in both Raman and infrared spectra; and A2, seen in neither.", "Only a few kinds of bond are examined in naming a mode's motion, so it may also stretch others.", "The lines are at their harmonic, transverse frequencies. Stability away from Γ wasn't calculated. Intensities are areas, averaged over directions and for a mole of the formula as it's written. A relative one has the largest as 100, and is null where symmetry forbids the line. Brackets give the direction of the field that is absorbed. Only the main shares of the kinetic energy are given.", "The remaining notes are on the crystal's structure and ground state.", "r²SCAN+rVV10 puts Cu's and Ag's filled d levels too high, so such a compound's gap is typically 0.6 to 1.1 eV too narrow, and can close."], "caution": "Some of these results are doubtful; see the notes after them.", "structure": {"cell": {"a": 6.323, "c": 12.663}, "sites": [["Ag", "4d", 0, 0.5, 0.25], ["Cd", "2a", 0, 0, 0], ["Ge", "2b", 0, 0, 0.5], ["Te", "8i", 0.2335, 0.2335, 0.3756]], "relaxed_in": "r²SCAN+rVV10", "starting_structure": "a calculated one from the Open Quantum Materials Database"}, "values": {"infrared_active_lines": 10, "strongest_line_cm-1": null}, "ground_state": {"method": "r²SCAN+rVV10", "program": "dft", "energy_above_hull_meV_per_atom": 12, "magnetic_order": "none"}, "notes_on_the_results": {"notes": ["In r²SCAN+rVV10 the gap is only 0.10 eV, just under our limit of 0.1 eV, below which the response to a field may not be converged. So the spectrum's numbers are only as calculated, and none but the number of lines counts as a value.", "The second strongest line, at 138 cm⁻¹, is 80% as strong as the strongest, so a small error could make them change places.", "The Born charges, as means over directions and each element's atoms, are 1.17 for Ag, 2.47 for Cd, 2.39 for Ge and −1.80 for Te. A line's dipole needn't follow from the mean Born charges, since their principal values run from 1.82 to 2.79 for Cd and from −2.75 to −1.04 for Te.", "Spin–orbit coupling closes the gap in r²SCAN+rVV10, so these values, which leave it out, may be far off."]}, "run_times": {"this_property": ["r²SCAN+rVV10 finite-difference Γ-point phonons with their ground state (8 atoms, 147 k-points): 72 s on 16 vCPUs (AMD EPYC).", "r²SCAN DFPT permittivity and Born charges with their ground state (8 atoms, 147 k-points, 8×8×8 k-mesh for the density and further k-points of its own for the field's response): 2.2 min on 16 vCPUs (AMD EPYC).", "Together these used 55 vCPU-minutes."]}}